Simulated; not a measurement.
{"formula": "C6H5AsN2S2", "space_group": "P-1", "property": "effective masses", "method": {"name": "r²SCAN+rVV10 without spin–orbit coupling or phonons, as the bare bands' conductivity masses, averaged over each edge's carriers at 300 K", "program": "The DFT code and BoltzTraP2 26.3.1", "known_error": "We have no test on crystals of molecules, whose masses depend strongly on the functional, and whose real carriers often hop as small polarons."}, "notes": ["A carrier's mass is the harmonic mean over directions.", "The distance to the next band is the least at one k-point, among the states within 0.1 eV of the edge.", "Coordinates of k are in the reciprocal axes of the conventional cell."], "caution": "The crystal's structure or ground state is in some doubt; see the notes after the results.", "values": {"electron_mass_mₑ": 2.6, "electron_masses_by_direction_mₑ": {"at 2° from a": 1.1, "at 4° from c": 5.3, "at 2° from the normal to the ac plane": 30}, "electron_density_of_states_mass_mₑ": 3.4, "effective_density_of_conduction_states_at_300_K_per_cm3": 1.6e+20, "conduction_bottom_at": "zone-boundary point k = (0.5, −0.5, 0)", "distance_to_the_next_conduction_band_eV": 0.3, "hole_mass_mₑ": 2.3, "hole_masses_by_direction_mₑ": {"at 19° from [1−1−1]": 1.7, "at 24° from [111]": 1.7, "at 9° from [01−1]": 7.6}, "hole_density_of_states_mass_mₑ": 2.4, "effective_density_of_valence_states_at_300_K_per_cm3": 9.6e+19, "valence_top_at": "zone-boundary point k = (0.5, 0, 0)", "distance_to_the_next_valence_band_eV": 0.16}, "structure": {"cell": {"a": 5.029, "b": 8.313, "c": 9.779, "alpha": 101.22, "beta": 92.08, "gamma": 94.59}, "sites": [["C", "2i", 0.0796, 0.4898, 0.1758], ["C", "2i", 0.0835, 0.7298, 0.3603], ["C", "2i", 0.1313, 0.3448, 0.5822], ["C", "2i", 0.1357, 0.5844, 0.7669], ["C", "2i", 0.1877, 0.6478, 0.2385], ["C", "2i", 0.2418, 0.5014, 0.6466], ["H", "2i", 0.1614, 0.4241, 0.0818], ["H", "2i", 0.1713, 0.8512, 0.4114], ["H", "2i", 0.2112, 0.2807, 0.4872], ["H", "2i", 0.2192, 0.707, 0.816], ["H", "2i", 0.4091, 0.5608, 0.603], ["As", "2i", 0.4696, 0.7472, 0.1397], ["N", "2i", 0.255, 0.8872, 0.0658], ["N", "2i", 0.4335, 0.1088, 0.2831], ["S", "2i", 0.2369, 0.0628, 0.1513], ["S", "2i", 0.3627, 0.0299, 0.6859]], "relaxed_in": "r²SCAN+rVV10", "starting_structure": "a measured one from the Crystallography Open Database"}, "ground_state": {"method": "r²SCAN+rVV10", "program": "dft", "energy_above_hull_meV_per_atom": 341, "magnetic_order": "none"}, "notes_on_the_results": {"notes": ["The remaining notes are on the crystal's structure and ground state.", "In our tests on crystals of molecules, so narrow a gap in r²SCAN+rVV10 was typically 25 to 40% narrower than HSE06's, which may itself be too narrow."]}, "run_times": {"this_property": ["r²SCAN+rVV10 single point with band energies, 5 runs (32 atoms, 24 k-points): from 14 s (bands at 71 k-points) to 29 s (bands at 279 k-points) on 16 vCPUs (AMD EPYC), summing to 1.8 min.", "BoltzTraP2, band interpolation and Boltzmann transport (32 atoms, 4 bands, 584 irreducible k-points): 4 s on 4 vCPUs (AMD EPYC).", "Together these used 29 vCPU-minutes."]}}